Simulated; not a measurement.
{"formula": "MgZnNiTi3O9", "space_group": "P3", "property": "dielectric response", "method": {"name": "r²SCAN+U (U = 2.4 eV on Ni and 1.4 eV on Ti) finite displacements for the vibrations and the Born charges, by forces and Berry phases, and HSE06 perturbation theory for the electronic permittivity, at 0 K, in its magnetic order", "program": "dft", "known_error": "In our tests of this method on magnetic insulators in which HSE06 gave a value, most of them with a U, the electronic permittivity was typically 5% from the measured one (12 crystals, whose mean errors reached 10%), and the static one typically 7% (15, many measured at room temperature, whose mean errors reached 21%)."}, "notes": ["Perturbation theory here doesn't take r²SCAN with spin, so the electronic permittivity is HSE06's, on the same structure.", "The indices and the reflectance, at normal incidence, hold well below the gap and above the vibrations, and the polarisability is by Clausius and Mossotti's relation. A single permittivity is a mean over directions, and the single index and the reflectance follow from the mean electronic permittivity. The principal indices are listed lowest first, and the birefringence is their spread.", "Tensors have x along a and y in the plane of a and b, and a Born tensor is that of the atom at its site's listed position, with a row for each direction of the field. An element's sites are numbered in the structure's order.", "The listed frequencies are harmonic, at Γ and transverse, with each degenerate set given once. Stability away from Γ wasn't calculated.", "The static permittivity is for a cell that keeps its shape, so it leaves out any part from a piezoelectric strain.", "The remaining notes are on the crystal's structure and ground state.", "In our tests on oxides of divalent Mn or Ni, the gap in r²SCAN with a U was mostly too narrow, by up to 1.8 eV.", "r²SCAN+U can choose the wrong magnetic order, or give one to a crystal that really has none."], "caution": "The crystal's structure or ground state is in some doubt; see the notes after the results.", "values": {"static_permittivity": 19.1, "electronic_permittivity": 4.69, "ionic_permittivity": 14.4, "refractive_index": 2.17, "principal_refractive_indices": [2.037, 2.228, 2.228], "birefringence": 0.192, "reflectance_below_the_gap": 0.136, "electronic_polarisability_Å3_per_formula_unit": 20.2, "static_permittivity_tensor": [[21.7, 0, 0], [0, 21.7, 0], [0, 0, 14.0]], "electronic_permittivity_tensor": [[4.97, 0, 0], [0, 4.97, 0], [0, 0, 4.15]], "born_charges_e": [{"site": "Mg1", "mean": 2.4, "tensor": [[2.3, -0.05, 0], [0.05, 2.3, 0], [0, 0, 2.61]]}, {"site": "Mg2", "mean": 2.4, "tensor": [[2.3, -0.04, 0], [0.04, 2.3, 0], [0, 0, 2.61]]}, {"site": "Zn1", "mean": 2.59, "tensor": [[2.51, -0.04, 0], [0.04, 2.51, 0], [0, 0, 2.74]]}, {"site": "Zn2", "mean": 2.58, "tensor": [[2.5, -0.02, 0], [0.02, 2.5, 0], [0, 0, 2.72]]}, {"site": "Ni1", "mean": 2.32, "tensor": [[2.13, -0.07, 0], [0.07, 2.13, 0], [0, 0, 2.69]]}, {"site": "Ni2", "mean": 2.32, "tensor": [[2.14, -0.08, 0], [0.08, 2.14, 0], [0, 0, 2.69]]}, {"site": "Ti1", "mean": 4.98, "tensor": [[5.71, 0.28, 0], [-0.28, 5.71, 0], [0, 0, 3.52]]}, {"site": "Ti2", "mean": 4.88, "tensor": [[5.61, -0.13, 0], [0.13, 5.61, 0], [0, 0, 3.41]]}, {"site": "Ti3", "mean": 4.98, "tensor": [[5.77, -0.08, 0], [0.08, 5.77, 0], [0, 0, 3.4]]}, {"site": "Ti4", "mean": 4.86, "tensor": [[5.62, -0.17, 0], [0.17, 5.62, 0], [0, 0, 3.36]]}, {"site": "Ti5", "mean": 4.82, "tensor": [[5.51, -0.29, 0], [0.29, 5.51, 0], [0, 0, 3.45]]}, {"site": "Ti6", "mean": 4.99, "tensor": [[5.71, 0.29, 0], [-0.29, 5.71, 0], [0, 0, 3.55]]}, {"site": "O1", "mean": -2.44, "tensor": [[-2.86, -0.98, -0.16], [-0.91, -2.34, -0.57], [-0.14, -0.62, -2.11]]}, {"site": "O2", "mean": -2.5, "tensor": [[-3.4, 0.55, 0.65], [0.49, -2.06, 0.37], [0.57, 0.33, -2.03]]}, {"site": "O3", "mean": -2.43, "tensor": [[-1.92, 0.39, -0.72], [0.24, -3.37, 0.2], [-0.66, 0.22, -2.0]]}, {"site": "O4", "mean": -2.41, "tensor": [[-2.69, -0.71, 0.16], [-0.86, -2.55, -0.7], [0.15, -0.67, -1.99]]}, {"site": "O5", "mean": -2.43, "tensor": [[-2.85, -0.98, -0.17], [-0.91, -2.34, -0.56], [-0.15, -0.62, -2.09]]}, {"site": "O6", "mean": -2.5, "tensor": [[-1.92, 0.35, -0.62], [0.31, -3.55, 0.35], [-0.57, 0.26, -2.03]]}], "infrared_active_frequencies_cm-1": [83, 97, 135, 164, 167, 170, 172, 204, 211, 213, 223, 228, 237, 243, 257, 265, 279, 282, 293, 303, 312, 327, 327, 335, 336, 347, 363, 371, 375, 376, 386, 395, 403, 410, 415, 417, 434, 473, 479, 482, 485, 498, 501, 507, 533, 559, 565, 602, 609, 611, 616, 626, 690, 697, 705, 707, 766, 770], "permittivity_that_each_adds": [0.0, 0.06, 0.01, 0.12, 0.15, 0.02, 0.17, 0.14, 0.07, 0.01, 0.03, 0.23, 0.03, 1.2, 0.08, 0.52, 1.3, 0.33, 1.0, 1.15, 1.17, 0.72, 1.28, 0.09, 0.01, 0.14, 0.03, 0.03, 0.0, 0.02, 0.01, 0.01, 0.01, 0.11, 0.01, 0.0, 1.69, 0.06, 0.01, 0.01, 0.04, 0.13, 0.01, 0.5, 1.42, 0.16, 0.04, 0.0, 0.0, 0.0, 0.0, 0.0, 0.13, 0.0, 0.0, 0.0, 0.0, 0.0], "other_optical_frequencies_cm-1": [], "highest_polar_longitudinal_frequency_cm-1": 801}, "structure": {"cell": {"a": 5.058, "c": 13.861}, "sites": [["Mg", "1a", 0, 0, 0], ["Mg", "1b", "1/3", "2/3", 0.3322], ["Zn", "1a", 0, 0, 0.7125], ["Zn", "1c", "2/3", "1/3", 0.6578], ["Ni", "1b", "1/3", "2/3", 0.0379], ["Ni", "1c", "2/3", "1/3", 0.3705], ["Ti", "1a", 0, 0, 0.2089], ["Ti", "1a", 0, 0, 0.4971], ["Ti", "1b", "1/3", "2/3", 0.5406], ["Ti", "1b", "1/3", "2/3", 0.8325], ["Ti", "1c", "2/3", "1/3", 0.1638], ["Ti", "1c", "2/3", "1/3", 0.8743], ["O", "3d", 0.0175, 0.6473, 0.9338], ["O", "3d", 0.0201, 0.7049, 0.5988], ["O", "3d", 0.0357, 0.3522, 0.4397], ["O", "3d", 0.3141, 0.0166, 0.1071], ["O", "3d", 0.3518, 0.3141, 0.2665], ["O", "3d", 0.3705, 0.0176, 0.7746]], "relaxed_in": "r²SCAN+U (U = 2.4 eV on Ni and 1.4 eV on Ti)", "starting_structure": "a calculated one from the Materials Project"}, "ground_state": {"method": "r²SCAN+U", "program": "dft", "energy_above_hull_meV_per_atom": 12, "magnetic_order": "ferrimagnetic", "kind_of_order_is_decided_in_this_method": false}, "notes_on_the_results": {"notes": ["Of the 14.4 that the ions add to the mean permittivity, 1.69 comes from the vibration at 434 cm⁻¹ (kinetic energy 92% O), 1.42 from that at 533 cm⁻¹ (87% O and 12% Ti) and 1.30 from that at 279 cm⁻¹ (66% O, 11% Ni, 11% Ti and 11% Mg). The lowest vibration that adds 0.1 or more is at 164 cm⁻¹ (38% Zn, 24% O, 23% Ti and 14% Ni), and adds 0.12. The polar vibrations' mean frequency, weighted by what each adds and taken over inverse squares, is 307 cm⁻¹. That leaves out those under 164 cm⁻¹, which together add only 0.07.", "The lowest optical vibration's kinetic energy is 39% Ti, 33% O, 13% Ni and 10% Zn, and the highest one's 81% O and 18% Ti.", "For comparison, the crystal was relaxed again and calculated wholly in PBEsol, with a U of 6.2 eV on Ni. Its volume there is 0.8% smaller. Its gap on the k-mesh is then 3.10 eV. That gives a mean electronic permittivity of 5.52 and a static one of 21.1, with the lowest vibration at 81 cm⁻¹. That relaxation, and any run in PBEsol with phonons or Berry phases, count in this record's times, but not in its values.", "The remaining notes are on the crystal's structure and ground state.", "The magnetic order is undecided, since the lowest states are too close to rank with confidence. Its opposed Ni moments are equal, as in an antiferromagnet, and it counts as ferrimagnetic only because no symmetry relates their sites."]}, "run_times": {"this_property": ["r²SCAN+U finite-difference Γ-point phonons with their ground state (30 atoms, 36 k-points, spin-polarised): 13 min on 16 vCPUs (AMD EPYC).", "r²SCAN+U single point with Berry-phase polarisation, 61 runs (30 atoms, 50 k-points, spin-polarised): 16 to 54 s each on 16 vCPUs (AMD EPYC), summing to 31 min.", "HSE06 single point (30 atoms, 9 k-points, spin-polarised): 41 s on 16 vCPUs (AMD EPYC).", "HSE06 DFPT permittivity and Born charges with their ground state (30 atoms, 9 k-points, further k-points of its own for the field's response, spin-polarised): 7.1 min on 16 vCPUs (AMD EPYC).", "PBEsol+U single point (30 atoms, 36 k-points, spin-polarised): 16 s on 4 vCPUs (AMD EPYC).", "PBEsol+U single point (30 atoms, 144 k-points, spin-polarised): 21 s on 16 vCPUs (AMD EPYC).", "PBEsol+U relaxation (30 atoms, 36 k-points, spin-polarised, 6 steps): 17 s on 16 vCPUs (AMD EPYC).", "PBEsol+U single point with band energies, 2 runs (30 atoms, 144 k-points, spin-polarised): 36 s (bands at 51 k-points) and 38 s (bands at 43 k-points) on 16 vCPUs (AMD EPYC).", "PBEsol+U DFPT Γ-point phonons, permittivity and Born charges with their ground state (30 atoms, 36 k-points, further k-points of its own for the field's response, spin-polarised): 2.8 min on 16 vCPUs (AMD EPYC).", "Together these used 15 vCPU-hours."]}}